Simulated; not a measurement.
{"formula": "TiS3", "space_group": "Cmcm", "property": "quasiparticle band gap", "method": {"name": "G₀W₀ from r²SCAN, without phonons or spin–orbit coupling", "program": "dft", "known_error": "In our tests on nine chalcogenides, nitrides and silicides of early transition metals, G₀W₀ from r²SCAN missed the measured gap by 0.15 eV on average, and was usually too wide."}, "notes": ["The DFT code gives the quasiparticle levels, and our own scripts extrapolate them in plane waves and k-points and interpolate them onto a denser mesh of k-points.", "Coordinates of k are in the reciprocal axes of the conventional cell."], "structure": {"cell": {"a": 4.993, "b": 17.749, "c": 3.404}, "sites": [["Ti", "4c", 0, 0.175, 0.25], ["S", "4c", 0, 0.7253, 0.25], ["S", "8g", 0.204, 0.9095, 0.25]], "relaxed_in": "r²SCAN+rVV10", "starting_structure": "a calculated one from the Alexandria database"}, "values": {"band_gap_eV": 1.04, "gap_type": "direct", "valence_top_at": "zone-boundary point k = (0, 1, 0)", "conduction_bottom_at": "zone-boundary point k = (0, 1, 0)", "least_direct_gap_eV": 1.04, "numerical_error_eV": 0.05, "quasiparticle_weight_at_valence_top": 0.73, "quasiparticle_weight_at_conduction_bottom": 0.71, "gap_between_the_same_states_in_r²SCAN_eV": 0.41, "gap_between_the_same_states_with_bare_exchange_eV": 7.7}, "measured": ["Measured on TiS3 (P21/m): band gap 1.3 eV.", "Measured on TiS3 (P21/m): band gap 1.0 eV.", "Measured on TiS3 (P21/m): optical gap 1.0 eV (rounded literature value)."], "ground_state": {"method": "r²SCAN+rVV10", "program": "dft", "energy_above_hull_meV_per_atom": 5, "band_gap_eV": 0.4, "magnetic_order": "none"}, "notes_on_the_results": {"notes": ["G₀W₀ starts from r²SCAN without rVV10, whose gap on this structure is 0.41 eV.", "On 100 k-points, with the screening and the empty bands cut off at 100 eV, G₀W₀'s gap is an unconverged 0.97 eV. Extrapolating the mesh, from 48 and 100 points, changes that by +0.01 eV. Extrapolating the basis, by runs with harder PAW files and cutoffs of up to 260 eV on a coarser mesh, and by a remainder that is fitted to higher cutoffs in small cells, changes it by +0.06 eV. The numerical error is about ±0.05 eV, mostly from the basis.", "The remaining notes are on the crystal's structure and ground state.", "The crystal lies 5 meV per atom above another structure of this formula, a measured one (COD 1520546) in space group P2_1/m."]}, "run_times": {"this_property": ["G₀W₀@r²SCAN quasiparticle energies with their ground state, 4 runs (8 atoms): from 12 s (12 k-points, 372 bands, 100 eV screening cutoff) to 37 s (48 k-points, 372 bands, 100 eV screening cutoff) on 4 vCPUs (AMD EPYC), summing to 1.7 min.", "G₀W₀@r²SCAN quasiparticle energies with their ground state, 2 runs (8 atoms): 24 s (12 k-points, 1,466 bands, 260 eV screening cutoff) and 25 s (100 k-points, 372 bands, 100 eV screening cutoff) on 16 vCPUs (AMD EPYC).", "r²SCAN+rVV10 single point with band energies (8 atoms, 160 k-points, bands at 35 k-points): 10 s on 4 vCPUs (AMD EPYC).", "Together these used 20 vCPU-minutes."]}}